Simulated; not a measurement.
{"formula": "W2Fe5SiB2", "space_group": "P4/mbm", "property": "relaxed structure and formation energy", "method": {"name": "r²SCAN", "program": "dft", "known_error": "On magnetic metals in our tests, it missed measured formation enthalpies by 0.08 eV per atom and volumes by 2% on average. Its competing phases and elements may have used any of our builds. Put on one zero, their energies agreed within 0.13 meV per atom in nine of ten, but about one magnetic run in fifty ended in another state."}, "notes": ["A learned potential took the relaxation's first steps, and DFT finished it. No distortion of lower symmetry was looked for, except any that an order of spins or orbitals brings, so the crystal may be unstable against one.", "The values with spin–orbit coupling rest on a further run, with no atom moved and the spins started along c. All the others leave it out.", "The hull is built from a list of measured and predicted phases of these elements, in the same method. Most of those were relaxed by a learned potential and then loosely by DFT, which in a few left the potential's cell as it was.", "In our tests the cohesive energies of 22 transition metals missed by 0.4 eV per atom on average, and a compound carries its elements' errors in proportion.", "The states at the Fermi level are averaged over about 0.1 eV.", "A label such as Fe1 counts that element's sites, in the structure's order.", "Our list of phases has no other structure of this formula, so none was compared.", "r²SCAN puts the magnetic metals Cr, Fe and Co too low in energy beside many of their compounds, so one that has been made can seem unstable, most of all where that element is among its competing phases. In our tests, the formation energies of CoSb, Co₂P, Zr₂Co, HfCo₂, FeGe, FeSi and Cr₃Si lay about 0.1 to 0.2 eV per atom above measured ones, but those of Pt's alloys with Cr or Fe (CrPt₃, FePt, FePt₃ and Fe₃Pt) lay about as far below.", "r²SCAN can give a metal moments that are too large, or that the real one lacks, and can choose the wrong order."], "values": {"formation_energy_eV_per_atom": -0.159, "energy_above_hull_meV_per_atom": 121, "cohesive_energy_eV_per_atom": 5.79, "band_gap_eV": 0.0, "states_at_fermi_level_per_eV_per_atom": 0.59, "unenhanced_sommerfeld_coefficient_mJ_per_K2_per_mol_of_atoms": 1.4, "density_g_per_cm3": 11.26, "volume_Å3_per_atom": 10.28, "magnetic_order": "antiferromagnetic", "kind_of_order_is_decided_in_this_method": true, "net_moment_μB_per_formula_unit": 0.0, "formation_energy_with_spin_orbit_eV_per_atom": -0.153, "band_gap_with_spin_orbit_eV": 0.0, "states_at_fermi_level_with_spin_orbit_per_eV_per_atom": 0.58, "dimensions_of_bonding": 3, "is_polar": false, "nearest_neighbours_Å": {"Fe–B": 2.04, "Fe–Si": 2.36, "W–B": 2.42}, "neighbours": {"W": "3 B (1 at 2.42 and 2 at 2.64 Å), 10 Fe (2 at 2.57, 4 at 2.64 and 4 at 2.67 Å) and 2 W at 2.76 Å", "Fe1": "4 B at 2.04 Å, 6 Fe (4 at 2.53 and 2 at 2.76 Å) and 4 W at 2.57 Å", "Fe2": "2 B at 2.04 Å (85° apart), 2 Si at 2.36 Å, 6 Fe at 2.53 to 2.76 Å and 4 W (2 at 2.64 and 2 at 2.67 Å)", "Si": "8 Fe at 2.36 Å [cube]", "B": "6 Fe at 2.04 Å and 3 W (1 at 2.42 and 2 at 2.64 Å)"}, "shortest_distances_of_other_pairs_Å": {"Si–Si": 2.76, "W–Si": 3.17}, "lowest_mixture_of_other_formulas": [{"formula": "W2FeB2", "space_group": "P4/mbm", "share_of_atoms": 0.5, "formation_energy_eV_per_atom": -0.378, "structure_is_from": "the Materials Project"}, {"formula": "Fe3Si", "space_group": "Pm-3n", "share_of_atoms": 0.286, "formation_energy_eV_per_atom": -0.217, "structure_is_from": "our own calculations"}, {"formula": "Fe13Si2", "space_group": "C2/m", "share_of_atoms": 0.214, "formation_energy_eV_per_atom": -0.133, "structure_is_by_analogy": true}], "energy_above_that_mixture_meV_per_atom": 121}, "structure": {"cell": {"a": 8.624, "c": 2.764}, "sites": [["W", "4g", 0.1781, 0.6781, 0], ["Fe", "2c", 0, 0.5, 0.5], ["Fe", "8j", 0.0627, 0.213, 0.5], ["Si", "2a", 0, 0, 0], ["B", "4g", 0.3769, 0.8769, 0]], "relaxed_in": "r²SCAN", "before_relaxation": {"source": "a calculated one from the Alexandria database", "space_group": "P4/mbm", "cell": {"a": 8.659, "c": 2.765}, "sites": [["W", "4g", 0.1778, 0.6778, 0], ["Fe", "2c", 0, 0.5, 0.5], ["Fe", "8j", 0.064, 0.2128, 0.5], ["Si", "2a", 0, 0, 0], ["B", "4g", 0.3771, 0.8771, 0]]}}, "notes_on_the_results": {"notes": ["The formation energy is relative to bcc W, ferromagnetic bcc Fe, diamond Si and α-rhombohedral B.", "The Fe₃Si in the mixture lies 15 meV per atom below a measured form, which is in space group Fm-3m (COD 9015475).", "The relaxed crystal is itself among the listed phases, one from Alexandria."]}, "run_times": {"relaxation_and_ground_state": ["The learned potential PET-OMat, first guess at the structure, which DFT may not use (20 atoms): 10 s on 4 vCPUs (Intel Xeon).", "r²SCAN single point, 3 runs (20 atoms): from 14 s (224 k-points, light settings) to 19 s (40 k-points, spin-polarised) on 4 vCPUs (AMD EPYC), summing to 48 s.", "r²SCAN single point, 92 runs (spin-polarised): from 11 s (20 atoms, 224 k-points, light settings) to 99 s (40 atoms, 128 k-points, light settings) on 16 vCPUs (AMD EPYC), summing to 60 min.", "r²SCAN relaxation, 9 runs (spin-polarised): from 23 s (20 atoms, 180 k-points, 6 steps) to 90 s (40 atoms, 90 k-points, 10 steps) on 16 vCPUs (AMD EPYC), summing to 8.3 min.", "r²SCAN single point, 2 runs (40 atoms, 128 k-points, spin-polarised, light settings): 3.0 to 5.5 min each on 16 vCPUs (AMD EPYC).", "r²SCAN single point with band energies (40 atoms, 250 k-points, bands at 77 k-points, spin-polarised): 2.1 min on 16 vCPUs (AMD EPYC).", "r²SCAN single point with density of states (40 atoms, 54 k-points, 432-point k-mesh for the density of states, spin-polarised): 53 s on 16 vCPUs (AMD EPYC).", "r²SCAN+SOC single point with density of states (40 atoms, 54 k-points, 432-point k-mesh for the density of states): 3.3 min on 16 vCPUs (AMD EPYC).", "Together these used 22 vCPU-hours."]}}